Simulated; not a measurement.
{"formula": "WO3", "space_group": "Pbcm", "property": "phonon spectrum", "method": {"name": "harmonic phonons by finite displacements in r²SCAN", "program": "Our DFT code for the forces and phonopy 4.13 for the interpolation, with our own scripts for the force constants and sums", "known_error": "In our tests of r²SCAN, 11 of 136 crystals with a measured structure had an imaginary mode, and in 7 crystals whose lowest mode was at 20i to 73i cm⁻¹, VASP's lay within 9 cm⁻¹ of it."}, "notes": ["The force constants are from frozen waves at 12 distinct wavevectors, on a superlattice that is at least 14 Å across.", "The LO–TO splitting is from Born charges and ε∞ found by perturbation theory in our DFT code with r²SCAN.", "The zone's boundary is listed only where a wave doubles the cell.", "The dispersion's lines are in the reciprocal axes of the conventional cell, and run from Γ up to the wave that doubles the primitive cell. A point with * is interpolated, which is least sure for the lowest branches, and can make a real mode imaginary. At ζ = 0 the longitudinal modes have their shift for that direction.", "A negative frequency is an imaginary one.", "Wavevectors q are in the reciprocal axes of the conventional cell.", "The values leave out spin–orbit coupling.", "The remaining notes are on the crystal's structure and ground state.", "A real form can lie above another if it is made at high pressure or temperature. DFT can also misrank two forms, as r²SCAN puts rutile above anatase, and hcp Co above bcc.", "The gap in r²SCAN is typically 20 to 30% too narrow, by our tests."], "caution": "Some of these results are doubtful; see the notes after them.", "values": {"has_imaginary_modes": true, "most_imaginary_frequency_cm-1": -54, "most_imaginary_at": "Γ", "highest_frequency_cm-1": 1087, "optical_frequencies_at_gamma_cm-1": [-54, 34, 71, 72, 80, 85, 114, 193, 196, 213, 230, 236, 252, 264, 270, 273, 274, 287, 301, 301, 304, 316, 326, 327, 331, 334, 340, 343, 355, 371, 385, 428, 450, 576, 603, 708, 710, 747, 758, 785, 787, 790, 1000, 1026, 1055], "frequencies_at_zone_boundary_cm-1": {"q = (1/2, 0, 0)": [-52, -52, -50, -35, -33, 11, 22, 72, 126, 185, 189, 189, 203, 224, 227, 235, 254, 258, 291, 293, 303, 313, 323, 330, 331, 338, 342, 358, 364, 381, 397, 426, 432, 446, 448, 452, 538, 574, 723, 744, 750, 778, 852, 870, 1026, 1054, 1058, 1087], "q = (1/2, 1/2, 0)": [-51, -51, 18, 18, 130, 130, 137, 137, 152, 152, 159, 159, 181, 181, 225, 225, 241, 241, 265, 265, 313, 313, 321, 321, 330, 330, 360, 360, 402, 402, 415, 415, 423, 423, 450, 450, 558, 558, 739, 739, 828, 828, 839, 839, 1042, 1042, 1071, 1071], "q = (1/2, 0, 1/2)": [-35, -35, 101, 101, 138, 138, 142, 142, 158, 158, 192, 192, 205, 205, 225, 225, 239, 239, 249, 249, 297, 297, 305, 305, 340, 340, 355, 355, 414, 414, 417, 417, 423, 423, 429, 429, 668, 668, 722, 722, 749, 749, 861, 861, 1040, 1040, 1072, 1072], "q = (0, 1/2, 0)": [31, 31, 51, 51, 96, 96, 136, 136, 150, 150, 168, 168, 169, 169, 238, 238, 255, 255, 280, 280, 298, 298, 304, 304, 319, 319, 339, 339, 342, 342, 373, 373, 384, 384, 438, 438, 591, 591, 741, 741, 747, 747, 799, 799, 1010, 1010, 1031, 1031], "q = (0, 0, 1/2)": [57, 57, 58, 58, 100, 100, 155, 155, 171, 171, 180, 180, 205, 205, 265, 265, 277, 277, 280, 280, 315, 315, 318, 318, 324, 324, 330, 330, 333, 333, 357, 357, 412, 412, 422, 422, 709, 709, 724, 724, 756, 756, 787, 787, 983, 983, 1040, 1040], "q = (0, 1/2, 1/2)": [81, 81, 81, 81, 125, 125, 125, 125, 178, 178, 178, 178, 215, 215, 215, 215, 282, 282, 282, 282, 319, 319, 319, 319, 331, 331, 331, 331, 342, 342, 342, 342, 418, 418, 418, 418, 725, 725, 725, 725, 770, 770, 770, 770, 1019, 1019, 1019, 1019], "q = (1/2, 1/2, 1/2)": [120, 120, 120, 120, 138, 138, 138, 138, 159, 159, 159, 159, 212, 212, 212, 212, 244, 244, 244, 244, 257, 257, 257, 257, 393, 393, 393, 393, 401, 401, 401, 401, 423, 423, 423, 423, 685, 685, 685, 685, 833, 833, 833, 833, 1056, 1056, 1056, 1056]}, "dispersion_cm-1": {"(ζ, 0, 0)": {"ζ = 0": [-54, 0, 0, 0, 34, 71, 72, 80, 85, 114, 193, 196, 213, 230, 236, 252, 264, 270, 273, 274, 287, 301, 301, 304, 325, 327, 331, 334, 340, 343, 353, 371, 385, 405, 428, 450, 576, 603, 708, 710, 747, 785, 787, 790, 988, 1000, 1026, 1055], "ζ = 1/4": [-53, 21, 30, 52, 102, 132, 133, 137, 138, 151, 152, 157, 179, 181, 214, 246, 259, 262, 267, 271, 296, 301, 308, 313, 323, 324, 343, 343, 343, 375, 393, 409, 410, 425, 438, 448, 559, 590, 730, 742, 759, 778, 831, 843, 1009, 1031, 1041, 1072], "ζ = 1/2": [-52, -52, -50, -35, -33, 11, 22, 72, 126, 185, 189, 189, 203, 224, 227, 235, 254, 258, 291, 293, 303, 313, 323, 330, 331, 338, 342, 358, 364, 381, 397, 426, 432, 446, 448, 452, 538, 574, 723, 744, 750, 778, 852, 870, 1026, 1054, 1058, 1087]}, "(0, ζ, 0)": {"ζ = 0": [-54, 0, 0, 0, 34, 71, 72, 80, 85, 114, 193, 196, 213, 230, 236, 252, 264, 270, 273, 274, 287, 301, 301, 316, 325, 326, 327, 331, 340, 343, 355, 371, 385, 394, 428, 450, 576, 603, 710, 743, 747, 758, 787, 790, 986, 1004, 1026, 1055], "ζ = 1/4*": [24, 29, 34, 54, 68, 79, 80, 104, 111, 123, 181, 186, 201, 221, 236, 252, 253, 260, 275, 278, 281, 302, 303, 317, 318, 324, 333, 340, 343, 348, 352, 377, 382, 390, 430, 446, 581, 600, 724, 744, 746, 754, 791, 796, 993, 1011, 1022, 1051], "ζ = 1/2": [31, 31, 51, 51, 96, 96, 136, 136, 150, 150, 168, 168, 169, 169, 238, 238, 255, 255, 280, 280, 298, 298, 304, 304, 319, 319, 339, 339, 342, 342, 373, 373, 384, 384, 438, 438, 591, 591, 741, 741, 747, 747, 799, 799, 1010, 1010, 1031, 1031]}, "(0, 0, ζ)": {"ζ = 0": [-54, 0, 0, 0, 34, 71, 72, 85, 114, 193, 196, 213, 230, 236, 252, 264, 270, 273, 274, 287, 301, 301, 304, 316, 325, 327, 331, 334, 340, 343, 355, 371, 385, 400, 428, 450, 576, 708, 710, 747, 758, 785, 787, 790, 962, 1000, 1026, 1055], "ζ = 1/4*": [33, 34, 65, 69, 69, 83, 104, 111, 115, 192, 200, 216, 224, 234, 253, 256, 271, 276, 284, 285, 289, 306, 308, 318, 322, 332, 333, 334, 336, 338, 355, 374, 391, 403, 423, 443, 632, 709, 710, 748, 757, 777, 786, 789, 969, 996, 1028, 1053], "ζ = 1/2": [57, 57, 58, 58, 100, 100, 155, 155, 171, 171, 180, 180, 205, 205, 265, 265, 277, 277, 280, 280, 315, 315, 318, 318, 324, 324, 330, 330, 333, 333, 357, 357, 412, 412, 422, 422, 709, 709, 724, 724, 756, 756, 787, 787, 983, 983, 1040, 1040]}}, "density_of_states": {"bin_width_cm-1": 100, "percent_of_modes": [8, 18, 20, 19, 10, 1, 3, 9, 4, 1, 8], "percent_imaginary": 0.4}, "mean_frequency_cm-1": null, "zero_point_energy_meV_per_atom": null, "vibrational_entropy_J_per_K_mol_atoms": null, "isochoric_heat_capacity_J_per_K_mol_atoms": null}, "structure": {"cell": {"a": 3.874, "b": 7.728, "c": 7.461}, "sites": [["W", "4d", 0.0495, 0.2182, 0.25], ["O", "4c", 0.9957, 0.25, 0], ["O", "4d", 0.005, 0.9905, 0.25], ["O", "4d", 0.4958, 0.7374, 0.25]], "relaxed_in": "r²SCAN", "starting_structure": "a calculated one from the Materials Project"}, "ground_state": {"method": "r²SCAN", "program": "our DFT code", "energy_above_hull_meV_per_atom": 7, "magnetic_order": "none"}, "notes_on_the_results": {"notes": ["There are imaginary modes at 5 of the 12 wavevectors that were calculated. The lowest calculated mode is 54i cm⁻¹ at Γ. It has 100% of its kinetic energy on O. O moves furthest. So the crystal would distort at 0 K, unless zero-point motion prevents it. Heat can make such a structure stable, which harmonic phonons can't show.", "The optical frequencies at Γ are without the shift of the longitudinal modes, which takes none above the highest.", "The sums over the modes don't count as values, since they need every mode to be real. With every imaginary mode, which is 0.4% of all, taken as a real one of the same size, the sums over the zone give a mean frequency of 400 cm⁻¹, a zero-point energy of 74.4 meV per atom, and at 298 K an entropy of 19.7 and a heat capacity of 18.2 J/(K·mol of atoms). The lowest gap in the spectrum runs from 452 to 538 cm⁻¹.", "The remaining notes are on the crystal's structure and ground state.", "The crystal's relaxation began in space group P2_1/c with 16 atoms in the primitive cell, and ended within 0.03 Å of the higher symmetry of space group Pbcm.", "The crystal lies 7 meV per atom above another structure of this formula, a measured one (COD 2106293) in space group P-1."]}, "run_times": {"this_property": ["Our DFT code, r²SCAN single point (16 atoms, 128 k-points): 19 s on 4 vCPUs (AMD EPYC).", "Our DFT code, r²SCAN single point, 92 runs: from 8 s (16 atoms, 128 k-points) to 77 s (64 atoms, 32 k-points) on 16 vCPUs (AMD EPYC), summing to 48 min.", "Our DFT code, r²SCAN DFPT permittivity and Born charges with their ground state (16 atoms, 72 k-points, further k-points of its own for the field's response): 60 s on 16 vCPUs (AMD EPYC).", "phonopy, phonon spectrum and thermal properties from given force constants (16 atoms): 9 s on 4 vCPUs (Intel Xeon).", "phonopy, phonon density of states from given force constants (16 atoms): 3 s on 4 vCPUs (Intel Xeon).", "phonopy, phonon dispersion from given force constants (16 atoms): 2 s on 4 vCPUs (Intel Xeon).", "Together these used 13 vCPU-hours."]}}